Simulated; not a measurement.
{"formula": "Ca2PbHgCl8", "space_group": "P2/m", "property": "electric field gradients and quadrupole couplings", "method": {"name": "r²SCAN+rVV10", "program": "dft", "known_error": "These runs use's own PAW data, which differ from the ground state's."}, "notes": ["The gradients are for atoms at rest. Vzz is the tensor's principal value of largest size. A coupling is the size of eQVzz/h, for the isotope's tabulated quadrupole moment Q (Stone, IAEA, INDC(NDS)-0833, 2021). A site's number counts its element's sites in the structure's order.", "Spin–orbit coupling is left out, which can move the gradients at and beside Pb and Hg. In our tests it moved some heavy elements' by next to nothing, and Bi's in Bi₂Se₃ by over half.", "We haven't compared a gradient at Pb and Hg with measurement, so the known error doesn't cover it.", "The remaining notes are on the crystal's structure and ground state.", "Without spin–orbit coupling, the gap in r²SCAN+rVV10 of a halide of Tl or Pb is typically about 10% too narrow."], "caution": "Some of these results are doubtful; see the notes after them.", "structure": {"cell": {"a": 6.203, "b": 8.319, "c": 6.483, "beta": 90.24}, "sites": [["Ca", "2i", 0, 0.2571, 0], ["Pb", "1g", 0.5, 0, 0.5], ["Hg", "1h", 0.5, 0.5, 0.5], ["Cl", "2m", 0.2341, 0, 0.8605], ["Cl", "2n", 0.2452, 0.5, 0.8438], ["Cl", "4o", 0.2532, 0.2674, 0.3467]], "relaxed_in": "r²SCAN+rVV10", "starting_structure": "a calculated one from the Alexandria database"}, "values": {"sites": {"Ca": {"Vzz_1e21_V_per_m2": -0.91, "asymmetry": 0.65, "isotope": "43Ca", "quadrupole_coupling_size_MHz": 0.897, "highest_NQR_line_MHz": 0.183}, "Pb": {"Vzz_1e21_V_per_m2": 6.59, "asymmetry": 0.96}, "Hg": {"Vzz_1e21_V_per_m2": 5.94, "asymmetry": 0.37, "Vzz_axis": "towards a neighbouring Cl", "isotope": "201Hg", "quadrupole_coupling_size_MHz": 55.6, "highest_NQR_line_MHz": 28.4}, "Cl1": {"Vzz_1e21_V_per_m2": -4.78, "asymmetry": 0.76, "isotope": "35Cl", "quadrupole_coupling_size_MHz": 9.45, "highest_NQR_line_MHz": 5.16}, "Cl2": {"Vzz_1e21_V_per_m2": 8.18, "asymmetry": 0.8, "isotope": "35Cl", "quadrupole_coupling_size_MHz": 16.2, "highest_NQR_line_MHz": 8.89}, "Cl3": {"Vzz_1e21_V_per_m2": -8.94, "asymmetry": 0.83, "isotope": "35Cl", "quadrupole_coupling_size_MHz": 17.7, "highest_NQR_line_MHz": 9.8}}}, "ground_state": {"method": "r²SCAN+rVV10", "program": "dft", "energy_above_hull_meV_per_atom": 47, "magnetic_order": "none"}, "notes_on_the_results": {"notes": ["Where the asymmetry is near 1, Vzz's sign and axis say little."]}, "run_times": {"this_property": ["r²SCAN+rVV10 single point with electric field gradients (12 atoms, 108 k-points): 31 s on 4 vCPUs (Intel Xeon)."]}}